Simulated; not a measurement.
{"subject": "InAs with Ca on 6.25% of the In sites (1.1×10²¹ cm⁻³)", "series": ["Dopants on 6.25% of the In sites of InAs (1.1×10²¹ cm⁻³)", "Ca on In in InAs"], "host": {"name": "InAs", "space_group": "F-43m", "conventional_vectors_ang": {"a": [6.082, 0.0, 0.0], "b": [0.0, 6.082, 0.0], "c": [0.0, 0.0, 6.082]}, "about": "Its lattice was relaxed beforehand in our DFT code, with r²SCAN+rVV10.", "conduction_edge_at": "Γ", "valence_edge_at": "Γ"}, "cell": {"about": "One neutral dopant in a periodic cell with the undoped lattice, so the dopants form an ordered array, all of them substitutional, with no pairs, clusters or compensating defects. It doesn't show whether so much can be dissolved, or how much of it would be active in a real sample. In particular, one neutral dopant can't form a negative DX centre by taking another's electron.", "formula": "In15As16Ca", "nearest_dopants_apart_ang": 10.5, "vectors_ang": [[-6.082, 6.082, 6.082], [6.082, -6.082, 6.082], [6.082, 6.082, -6.082]]}, "structure": {"method": "r²SCAN in VASP 6.6.1 (our patched build), on a k-mesh of 3×3×3, through Γ, with our own optimiser. PBEsol first relaxed 6 starts with no symmetry in a cell of 64 atoms: the dopant on its site, with its neighbours moved out or in, with a bond broken in either of two ways, and shaken. r²SCAN then relaxed the lowest few there, each with the symmetry that it nearly had, and the best once more with no symmetry and a bond stretched. The lowest, and up to three others that might be lower at this concentration, were then relaxed in this cell. A form with less symmetry is taken only if it's lower by about 0.03 eV. In r²SCAN, a dopant whose valence differs from the replaced atom's began with a moment, and unless one is given lost it, or was lower without it. A hybrid's own relaxation, which wasn't run, might trap a carrier that this leaves free.", "site": "In site, beside 4 As", "point_group": "-43m", "keeps_the_site's_symmetry": true, "dopant's_move_ang": 0.0, "bonds_ang": ["As 2.786", "As 2.786", "As 2.786", "As 2.786"], "the_replaced_atom's_bonds_ang": ["As 2.634", "As 2.634", "As 2.634", "As 2.634"], "atoms_near_the_dopant_ang": ["Ca 0.000 0.000 0.000", "As 1.608 -1.608 -1.608", "As -1.608 1.608 -1.608", "As -1.608 -1.608 1.608", "As 1.608 1.608 1.608"]}, "lattice_strain": {"method": "r²SCAN in VASP 6.6.1 (our patched build): the doped cell's stress, less the undoped cell's and corrected for the plane waves' cutoff and the forces left on its atoms, over the host's stiffness. This is the strain that would free the cell, to first order, averaged over the dopant's orientations. It includes the free carriers' own effect. The bands below are at the undoped lattice, and the gap's further change is the undoped host's under this strain, in r²SCAN.", "known_error": "Against measured lattices, for 17 dopants in Si, Ge, diamond, GaAs, GaSb and two oxides, the median error in the strain over the dopants' density was 0.25 Å³, or 9%, with every sign right, which passed our check. In those oxides, Nb's in SrTiO₃ was 1% too large, and Sn's in In₂O₃ 37% too small. It has no layered host.", "mean_linear_strain_percent": 0.479, "linear_strain_over_the_dopants'_density_ang3": 4.31, "gap's_further_change_eV": -0.079}, "bands": {"method": "Each method is a self-consistent run in VASP 6.6.1 (our patched build) on the structure above, with a Gaussian smearing of 0.08 eV and no spin–orbit coupling. Our own script unfolds its orbitals by projecting them on the host's Bloch states. A doped cell's band edge is where most of the weight of the host's edge state has gone, so the dopant's own states may lie in the gap beyond it. Where the dopant splits degenerate states, an edge or valley is the mean of those that fold onto one k-point of the cell. Changes are from the same cell with no dopant, and an edge's own shift is against the mean potential at the cores of the host's atoms beyond the dopant's neighbours. A share on an atom is that of the weight within all the atoms' spheres. Carriers count as free where over half of their orbital (or 35%, if that gives a whole number of them) lies on the host's few states nearest the edge, or nearly all on its nearest dozen, and the edge itself holds some. Two filled orbitals that share one such state evenly count as one. The plane waves reach 330 eV, with the PAW files As_GW, Ca_sv and In_d_GW. The undoped host's Fermi surface for that many carriers comes from fine k-meshes of its primitive cell, in the same method, at 0 K, and gives the rigid bands' values. The unfolded band's shift and slope at 4 pairs of k-points then give the values with the dopant, and those with the same carriers in a uniform background in its place. Those points lie away from the array's Bragg planes, on HSE06's surface for the nearest of 0.5, 1, 2 or 3 carriers in the cell. An ordered array also slows an orbital just by mixing in the host's states that it folds nearby, as a random alloy wouldn't. So the slope is divided by that which the same mixture of up to 14 of the nearest would have in the rigid bands. The Fermi level and the edges keep the array's repulsion between those states, except among nearly level ones, whose mean is taken. The optical mass is ne²/ε₀ωp², with ωp unscreened, so a measured plasma edge lies lower by about √ε∞. It has no enhancement by phonons. None of these functionals has the carriers' dynamical screening, which narrows a real doped crystal's gap, and only the hybrid has part of their exchange. The absorption edge is the lowest vertical transition that the carriers don't block, whether or not it's allowed, with no excitons or band tails. The band that holds no carriers is taken to shift as its edge does. The array folds host states near the valence edge onto each other, and the dopant's self-consistent potential mixes them. The scattering potential is the root-mean-square matrix element between those that first become nearly level, about 0.26 eV from the edge and 0.73 Å⁻¹ apart, times the cell's volume. Where a second band is nearly level at the same wavevector, the mean includes the element with it too, which may be zero by symmetry. In the Born approximation the rate of scattering between them goes as its square. It isn't a mobility, and says nothing of scattering between other states. It's left out where the dopant mixes them strongly with further levels.", "known_error": "The masses missed our check against measured plasma energies: for 10 pairs of host and dopant, HSE06's median error was 32%, and the meta-GGAs' 19 to 34%. In HSE06, Mo in In₂O₃ got no mass, and counts as a miss. P in Ge was within 1%, Sn in In₂O₃ about 10% too light, C in GaAs 45% too heavy, and Nb in SrTiO₃ 65% too light. Two labs' masses for Al in ZnO themselves differ by a factor of 1.8. The rise of the absorption edge, or of the Fermi level over the valence edge, missed our check: for 10 donors in oxides and GaN, HSE06's was always above the measured one, by a median of 0.24 eV, or 82%, and the meta-GGAs' by 0.23 to 0.29 eV. It had the right order in 39 of the 41 pairs of one lab's samples that differ by over 0.05 eV. The gap's narrowing by carriers missed our check: for Si in β-Ga₂O₃ and Zn in GaAs, HSE06 gave only about 12% of that inferred from measurements, and the meta-GGAs about 5%. In our tests on F in ZnO and Al in Si, a cutoff of 620 eV with finer grids moved the meta-GGAs' change of gap, Fermi level and mass by at most 1%. For Al in 54 atoms of Si, a finer k-mesh moved HSE06's by 3%, 1% and under 1%. The array's shape matters. For 147 dopants in two shapes of cell, scaled to one concentration, r²SCAN's change of gap differed by a median of 0.012 eV (28% of it), and for one in ten by over 0.04 eV, or more than its own size. Between two shapes of cell, for 120 donors and acceptors in r²SCAN, the dopant's effect on the Fermi level differed by a median of 0.006 eV (2% of its depth), and for one in ten by over 0.04 eV (9%). Its effect on the mass differed by under 4% of the mass for nine in ten. ", "HSE06, a screened hybrid": {"k_mesh": "2×2×2, shifted off Γ", "spin": "It was run without spin.", "outcome": "Each dopant gives 1 free hole to the host's valence band, or 1.1×10²¹ cm⁻³.", "undoped_gap_eV": 0.377, "gap_change_eV": 0.233, "conduction_edge": {"shift_eV": 0.253, "weight_kept_percent": 87, "on_the_dopant_percent": 0.4, "split_between": [{"shift_eV": -2.226, "weight_percent": 7}, {"shift_eV": 0.253, "weight_percent": 87}]}, "valence_edge": {"shift_eV": 0.02, "weight_kept_percent": 96, "on_the_dopant_percent": 2.5}, "free_holes": {"with_the_dopant": {"fermi_level_below_the_valence_edge_eV": 0.246, "fermi_level_below_the_conduction_edge_eV": 0.856, "absorption_edge's_rise_eV": 0.744, "optical_mass_in_electron_masses": 0.59, "unscreened_plasma_energy_eV": 1.61}, "undoped_in_a_uniform_background": {"gap_change_eV": -0.011, "fermi_level_below_the_valence_edge_eV": 0.299, "absorption_edge's_rise_eV": 0.553, "optical_mass_in_electron_masses": 0.472, "unscreened_plasma_energy_eV": 1.8}, "undoped_with_rigid_bands": {"fermi_level_below_the_valence_edge_eV": 0.295, "absorption_edge's_rise_eV": 0.56, "optical_mass_in_electron_masses": 0.471, "unscreened_plasma_energy_eV": 1.8, "states_at_the_fermi_level_per_eV_cm3": 6e+21}}, "band_at_the_fermi_surface": {"slope_over_the_undoped_band's": 0.8, "at_each_pair_of_k_points": [0.82, 0.79, 0.8, 0.8], "with_only_the_seven_nearest_put_down_to_the_array": 0.79, "with_the_array's_own_slowing": 0.77, "weight_kept_percent": 86, "on_the_dopant_percent": 3.0, "mostly_in_its_shell": "d", "on_the_replaced_atom_when_undoped_percent": 1.7}, "scattering_potential_for_holes_eV_ang3": 26.0}, "r²SCAN, a meta-GGA": {"k_mesh": "6×6×6, shifted off Γ", "spin": "It was started with a moment, and lost it.", "outcome": "Each dopant gives 1 free hole to the host's valence band, or 1.1×10²¹ cm⁻³.", "gap_change_eV": 0.254, "conduction_edge": {"shift_eV": 0.267, "weight_kept_percent": 86, "on_the_dopant_percent": 0.5, "split_between": [{"shift_eV": -1.77, "weight_percent": 9}, {"shift_eV": 0.267, "weight_percent": 85}]}, "valence_edge": {"shift_eV": 0.013, "weight_kept_percent": 95, "on_the_dopant_percent": 3.0}, "free_holes": {"with_the_dopant": {"fermi_level_below_the_valence_edge_eV": 0.221, "fermi_level_below_the_conduction_edge_eV": 0.603, "absorption_edge's_rise_eV": 0.737, "optical_mass_in_electron_masses": 0.652, "unscreened_plasma_energy_eV": 1.53}, "undoped_in_a_uniform_background": {"gap_change_eV": 0.021, "fermi_level_below_the_valence_edge_eV": 0.28, "absorption_edge's_rise_eV": 0.563, "optical_mass_in_electron_masses": 0.497, "unscreened_plasma_energy_eV": 1.76}, "undoped_with_rigid_bands": {"fermi_level_below_the_valence_edge_eV": 0.282, "absorption_edge's_rise_eV": 0.545, "optical_mass_in_electron_masses": 0.492, "unscreened_plasma_energy_eV": 1.77, "states_at_the_fermi_level_per_eV_cm3": 6.3e+21}, "rigid_bands'_change_with_spin_orbit_coupling": {"fermi_level's_depth_eV": 0.102, "optical_mass_percent": 21}}, "band_at_the_fermi_surface": {"slope_over_the_undoped_band's": 0.75, "at_each_pair_of_k_points": [0.77, 0.74, 0.75, 0.75], "with_only_the_seven_nearest_put_down_to_the_array": 0.74, "with_the_array's_own_slowing": 0.71, "weight_kept_percent": 81, "on_the_dopant_percent": 3.7, "mostly_in_its_shell": "d", "on_the_replaced_atom_when_undoped_percent": 1.7}, "scattering_potential_for_holes_eV_ang3": 32.0}, "TASK, a meta-GGA made for band gaps": {"k_mesh": "6×6×6, shifted off Γ", "spin": "It was started with a moment, and lost it.", "outcome": "Each dopant gives 1 free hole to the host's valence band, or 1.1×10²¹ cm⁻³.", "gap_change_eV": 0.27, "conduction_edge": {"shift_eV": 0.288, "weight_kept_percent": 85, "on_the_dopant_percent": 0.4, "split_between": [{"shift_eV": -2.246, "weight_percent": 9}, {"shift_eV": 0.288, "weight_percent": 85}]}, "valence_edge": {"shift_eV": 0.019, "weight_kept_percent": 96, "on_the_dopant_percent": 2.6}, "free_holes": {"with_the_dopant": {"fermi_level_below_the_valence_edge_eV": 0.231, "fermi_level_below_the_conduction_edge_eV": 1.154, "absorption_edge's_rise_eV": 0.75, "optical_mass_in_electron_masses": 0.638, "unscreened_plasma_energy_eV": 1.55}, "undoped_in_a_uniform_background": {"gap_change_eV": 0.024, "fermi_level_below_the_valence_edge_eV": 0.29, "absorption_edge's_rise_eV": 0.563, "optical_mass_in_electron_masses": 0.483, "unscreened_plasma_energy_eV": 1.78}, "undoped_with_rigid_bands": {"fermi_level_below_the_valence_edge_eV": 0.292, "absorption_edge's_rise_eV": 0.542, "optical_mass_in_electron_masses": 0.478, "unscreened_plasma_energy_eV": 1.79, "states_at_the_fermi_level_per_eV_cm3": 6.1e+21}}, "band_at_the_fermi_surface": {"slope_over_the_undoped_band's": 0.75, "at_each_pair_of_k_points": [0.77, 0.74, 0.75, 0.75], "with_only_the_seven_nearest_put_down_to_the_array": 0.74, "with_the_array's_own_slowing": 0.71, "weight_kept_percent": 82, "on_the_dopant_percent": 3.4, "mostly_in_its_shell": "d", "on_the_replaced_atom_when_undoped_percent": 1.6}, "scattering_potential_for_holes_eV_ang3": 33.0}, "LAK, a meta-GGA made for gaps and bonding": {"k_mesh": "6×6×6, shifted off Γ", "spin": "It was started with a moment, and lost it.", "outcome": "Each dopant gives 1 free hole to the host's valence band, or 1.1×10²¹ cm⁻³.", "gap_change_eV": 0.214, "conduction_edge": {"shift_eV": 0.237, "weight_kept_percent": 88, "on_the_dopant_percent": 0.4}, "valence_edge": {"shift_eV": 0.022, "weight_kept_percent": 95, "on_the_dopant_percent": 2.9}, "free_holes": {"with_the_dopant": {"fermi_level_below_the_valence_edge_eV": 0.215, "fermi_level_below_the_conduction_edge_eV": 1.018, "absorption_edge's_rise_eV": 0.668, "optical_mass_in_electron_masses": 0.673, "unscreened_plasma_energy_eV": 1.51}, "undoped_in_a_uniform_background": {"gap_change_eV": 0.009, "fermi_level_below_the_valence_edge_eV": 0.271, "absorption_edge's_rise_eV": 0.519, "optical_mass_in_electron_masses": 0.514, "unscreened_plasma_energy_eV": 1.73}, "undoped_with_rigid_bands": {"fermi_level_below_the_valence_edge_eV": 0.273, "absorption_edge's_rise_eV": 0.511, "optical_mass_in_electron_masses": 0.509, "unscreened_plasma_energy_eV": 1.73, "states_at_the_fermi_level_per_eV_cm3": 6.5e+21}}, "band_at_the_fermi_surface": {"slope_over_the_undoped_band's": 0.76, "at_each_pair_of_k_points": [0.78, 0.75, 0.75, 0.75], "with_only_the_seven_nearest_put_down_to_the_array": 0.74, "with_the_array's_own_slowing": 0.72, "weight_kept_percent": 82, "on_the_dopant_percent": 3.6, "mostly_in_its_shell": "d", "on_the_replaced_atom_when_undoped_percent": 1.7}, "scattering_potential_for_holes_eV_ang3": 33.0}}, "run_times": ["PBEsol relaxation of a doped cell in VASP, 6 runs (64 atoms): 260 to 514 s each on 8 vCPUs (AMD EPYC, Intel Xeon).", "r²SCAN relaxation of a doped cell in VASP, 2 runs (64 atoms): 562 to 3,084 s each on 32 vCPUs (AMD EPYC, Intel Xeon).", "r²SCAN relaxation of a doped cell in VASP (32 atoms): 597 s on 8 vCPUs (AMD EPYC).", "r²SCAN bands of the doped cell in VASP (32 atoms): 608 s on 16 vCPUs (AMD EPYC).", "r²SCAN relaxation of a doped cell in VASP (32 atoms): 190 s on 16 vCPUs (AMD EPYC).", "r²SCAN stress of the doped cell in VASP (32 atoms): 1,339 s on 16 vCPUs (AMD EPYC).", "r²SCAN stress of the undoped cell in VASP (32 atoms): 982 s on 16 vCPUs (AMD EPYC).", "r²SCAN bands of the doped cell in VASP (32 atoms): 881 s on 32 vCPUs (AMD EPYC).", "r²SCAN bands of the undoped cell in VASP (32 atoms): 598 s on 16 vCPUs (AMD EPYC).", "r²SCAN bands of the undoped cell with carriers in a uniform background in VASP (32 atoms): 562 s on 16 vCPUs (AMD EPYC).", "TASK bands of the doped cell in VASP (32 atoms): 1,166 s on 32 vCPUs (Intel Xeon).", "TASK bands of the undoped cell in VASP (32 atoms): 572 s on 16 vCPUs (AMD EPYC).", "TASK bands of the undoped cell with carriers in a uniform background in VASP (32 atoms): 587 s on 16 vCPUs (AMD EPYC).", "LAK bands of the doped cell in VASP (32 atoms): 579 s on 32 vCPUs (AMD EPYC).", "LAK bands of the undoped cell in VASP (32 atoms): 793 s on 16 vCPUs (AMD EPYC).", "LAK bands of the undoped cell with carriers in a uniform background in VASP (32 atoms): 782 s on 16 vCPUs (AMD EPYC).", "HSE06 bands of the doped cell in VASP (32 atoms): 1,711 s on 32 vCPUs (AMD EPYC).", "HSE06 bands of the undoped cell in VASP (32 atoms): 1,558 s on 32 vCPUs (AMD EPYC).", "HSE06 bands of the undoped cell with carriers in a uniform background in VASP (32 atoms): 1,735 s on 32 vCPUs (AMD EPYC)."]}